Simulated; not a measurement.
{"formula": "MnTiTe4", "space_group": "P2/m", "property": "magnetic ground state among collinear orders", "method": {"name": "r²SCAN+rVV10", "program": "dft", "known_error": "On metals of V to Ni other than oxides and halides in our tests, it told rightly whether a magnet has a net moment or is an antiferromagnet in 82 of 96, made strong magnets' net moments 14% too large on average, and gave moments to 13 of 22 that have no magnetic order. Its competing phases and elements may have used any of our builds. Put on one zero, their energies agreed within 0.13 meV per atom in nine of ten, but about one magnetic run in fifty ended in another state."}, "notes": ["The moments are spins alone, and a site's is that within a sphere whose radius is about 0.4 of its atom's shortest bond.", "A label such as Te1 counts that element's sites, in the structure's order.", "The values with spin–orbit coupling rest on a further run, with no atom moved and the spins started along c. All the others leave it out.", "The polarisation is averaged over about 0.1 eV.", "Moments that are too large can reverse the polarisation's sign, as they do in iron.", "In our tests, without rVV10, r²SCAN made most magnetic metals' net moments too large, a few by over half. A weak moment can be several times too large, and even a large one may not be real."], "caution": "Some of these results are doubtful; see the notes after them.", "structure": {"cell": {"a": 6.62, "b": 3.855, "c": 6.389, "beta": 90.58}, "sites": [["Mn", "1a", 0, 0, 0], ["Ti", "1e", 0.5, 0.5, 0], ["Te", "2m", 0.3295, 0, 0.7421], ["Te", "2n", 0.1661, 0.5, 0.2483]], "relaxed_in": "r²SCAN+rVV10", "starting_structure": "a calculated one from the Alexandria database"}, "values": {"magnetic_order": "ferromagnetic", "kind_of_order_is_decided_in_this_method": true, "net_moment_μB_per_formula_unit": 3.35, "magnetisation_T": 0.24, "site_moments_μB": {"Mn": 3.67, "Ti": 0.21, "Te1": -0.1, "Te2": -0.12}, "spin_polarisation_at_fermi_level_percent": 59, "with_spin_orbit": {"sizes_of_spin_moments_μB": {"Mn": 3.66, "Ti": 0.21}, "net_spin_moment_μB_per_formula_unit": 3.34}, "without_it_on_the_same_k_points": {"sizes_of_spin_moments_μB": {"Mn": 3.65, "Ti": 0.2}, "net_spin_moment_μB_per_formula_unit": 3.26}, "list_of_orders": [{"order": "parallel spins", "energy_meV_per_magnetic_atom": 0}, {"order": "spins opposed in none of the Mn–Mn pairs at 3.86 Å, half at 6.38 Å and none at 6.61 Å", "energy_meV_per_magnetic_atom": 6.4}, {"order": "spins opposed in none of the Mn–Mn pairs at 3.86 Å, all at 6.38 Å and none at 6.61 Å", "energy_meV_per_magnetic_atom": 17.3}, {"order": "spins opposed in all of the Mn–Mn pairs at 3.86 Å, all at 6.38 Å and all at 6.61 Å", "energy_meV_per_magnetic_atom": 52}]}, "ground_state": {"method": "r²SCAN+rVV10", "program": "dft", "energy_above_hull_meV_per_atom": 27}, "notes_on_the_results": {"notes": ["By their coarse meshes of k-points, the list's energies can be several meV off.", "Another structure of this formula, one built by analogy with a form of TiTaTe₄, in space group P-3m1, lies 14 meV per atom below the crystal.", "This is the lowest state found from nine collinear starts. The list's distances and energies, per Mn, are from rougher runs with fewer k-points, on the structure relaxed from parallel spins. With the two compared states relaxed and with the full k-points, the best other state of short period (spins opposed in none of the pairs at 3.86 Å, all at 6.38 Å and none at 6.61 Å) lies 15.6 meV per Mn higher. An order that turns over less often, as with two layers up and two down, or unevenly, as with one spin in four, lies closer to parallel spins, at +6.8 meV per Mn with the full k-points, but isn't counted as the best other state. The list leaves out further states, from +58 up."]}}